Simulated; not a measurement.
{"formula": "Sc2HfCo2", "space_group": "C2/c", "property": "relaxed structure and formation energy", "method": {"name": "r²SCAN", "program": "dft", "known_error": "On alloys and other crystals with few anions or none in our tests, it missed measured formation enthalpies by 0.05 eV per atom and volumes by 1.5% on average. Its competing phases and elements may have used any of our builds. Put on one zero, their energies agreed within 0.13 meV per atom in nine of ten, but about one magnetic run in fifty ended in another state."}, "notes": ["A learned potential took the relaxation's first steps, and DFT finished it. No distortion of lower symmetry was looked for, except any that an order of spins or orbitals brings, so the crystal may be unstable against one.", "The values with spin–orbit coupling rest on a further run, with no atom moved. All the others leave it out.", "The hull is built from a list of measured and predicted phases of these elements, in the same method. Most of those were relaxed by a learned potential and then loosely by DFT, which in a few left the potential's cell as it was.", "In our tests the cohesive energies of 22 transition metals missed by 0.4 eV per atom on average, and a compound carries its elements' errors in proportion.", "The states at the Fermi level are averaged over about 0.1 eV.", "The formation energy is relative to hcp Sc (ferromagnetic in r²SCAN, unlike the real metal; the moments lower that metal by about 40 meV per Sc atom), hcp Hf and ferromagnetic fcc Co (lower in r²SCAN than its usual form).", "Our list of phases has no other structure of this formula, so none was compared.", "r²SCAN puts the magnetic metals Cr, Fe and Co too low in energy beside many of their compounds, so one that has been made can seem unstable, most of all where that element is among its competing phases. In our tests, the formation energies of CoSb, Co₂P, Zr₂Co, HfCo₂, FeGe, FeSi and Cr₃Si lay about 0.1 to 0.2 eV per atom above measured ones, but those of Pt's alloys with Cr or Fe (CrPt₃, FePt, FePt₃ and Fe₃Pt) lay about as far below.", "This is the lowest state found from ten collinear starts."], "values": {"formation_energy_eV_per_atom": -0.141, "energy_above_hull_meV_per_atom": 168, "cohesive_energy_eV_per_atom": 4.92, "band_gap_eV": 0.0, "states_at_fermi_level_per_eV_per_atom": 0.74, "unenhanced_sommerfeld_coefficient_mJ_per_K2_per_mol_of_atoms": 1.74, "density_g_per_cm3": 7.33, "volume_Å3_per_atom": 17.51, "magnetic_order": "none", "formation_energy_with_spin_orbit_eV_per_atom": -0.146, "band_gap_with_spin_orbit_eV": 0.0, "states_at_fermi_level_with_spin_orbit_per_eV_per_atom": 0.74, "dimensions_of_bonding": 3, "is_polar": false, "nearest_neighbours_Å": {"Co–Co": 2.21, "Hf–Co": 2.5, "Sc–Co": 2.8}, "neighbours": {"Sc": "6 Co at 2.80 to 2.91 Å, 4 Hf at 3.07 to 3.20 Å and 5 Sc at 3.37 to 3.47 Å", "Hf": "4 Co (2 at 2.50 and 2 at 2.55 Å) and 8 Sc at 3.07 to 3.20 Å", "Co": "1 Co at 2.21 Å, 2 Hf at 2.50 and 2.55 Å and 6 Sc at 2.80 to 2.91 Å"}, "shortest_distances_of_other_pairs_Å": {"Hf–Hf": 3.95}, "lowest_mixture_of_other_formulas": [{"formula": "ScHfCo2", "space_group": "P4/mmm", "share_of_atoms": 0.8, "formation_energy_eV_per_atom": -0.387, "structure_is_from": "Alexandria"}, {"formula": "Sc", "share_of_atoms": 0.2}], "energy_above_that_mixture_meV_per_atom": 168}, "structure": {"cell": {"a": 9.373, "b": 5.215, "c": 7.387, "beta": 104.17}, "sites": [["Sc", "8f", 0.148, 0.1483, 0.1477], ["Hf", "4e", 0, 0.6342, 0.25], ["Co", "8f", 0.1445, 0.3456, 0.4986]], "relaxed_in": "r²SCAN", "before_relaxation": {"source": "a calculated one from the Alexandria database", "space_group": "C2/c", "cell": {"a": 9.413, "b": 5.253, "c": 7.382, "beta": 104.27}, "sites": [["Sc", "8f", 0.1487, 0.1478, 0.1491], ["Hf", "4e", 0, 0.6396, 0.25], ["Co", "8f", 0.1436, 0.3488, 0.4988]]}}, "run_times": {"relaxation_and_ground_state": ["The learned potential PET-OMat, first guess at the structure, which DFT may not use (10 atoms): 10 s on 4 vCPUs (AMD EPYC).", "r²SCAN single point, 2 runs (10 atoms): 40 s (240 k-points, light settings) and 55 s (60 k-points, spin-polarised) on 4 vCPUs (Intel Xeon).", "r²SCAN single point, 13 runs: from 16 s (10 atoms, 576 k-points) to 89 s (10 atoms, 576 k-points, spin-polarised) on 16 vCPUs, summing to 8.1 min.", "r²SCAN relaxation (10 atoms, 200 k-points, 7 steps): 41 s on 16 vCPUs (Intel Xeon).", "r²SCAN single point with band energies (10 atoms, 240 k-points, bands at 369 k-points): 30 s on 16 vCPUs (Intel Xeon).", "r²SCAN single point with density of states (10 atoms, 108 k-points, 864-point k-mesh for the density of states): 9 s on 16 vCPUs (AMD EPYC).", "r²SCAN+SOC single point with density of states (10 atoms, 108 k-points, 864-point k-mesh for the density of states): 64 s on 16 vCPUs (Intel Xeon).", "Together these used 2.9 vCPU-hours."]}}